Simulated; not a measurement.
{"formula": "GdOF", "space_group": "P4/nmm", "property": "electric field gradients and quadrupole couplings", "method": {"name": "r²SCAN", "program": "dft", "known_error": "In our tests on 74 crystals, none a known magnet or with a U, 83 quadrupole couplings lay typically 10% from the measured ones, but small ones can be far off, and in four salts with nearly degenerate d orbitals Fe's Mössbauer splittings were mostly 1.6 to 3 times too large."}, "notes": ["The gradients are for atoms at rest. Vzz is the tensor's principal value of largest size. A coupling is the size of eQVzz/h, for the isotope's tabulated quadrupole moment Q (Stone, IAEA, INDC(NDS)-0833, 2021).", "Spin–orbit coupling is left out, which can move the gradients at and beside Gd. In our tests it moved some heavy elements' by next to nothing, and Bi's in Bi₂Se₃ by over half.", "The gradient at Gd is less sure than the known error says: in our tests on three metals, Gd's was 0.4 to 1.6 times the measured one.", "The gradients are those of the magnetic state, whose order, uneven filling of the orbitals or slight distortion can give a site a gradient or an asymmetry that the structure's symmetry forbids. Where it makes a site's atoms differ, the largest is given. An NQR line leaves out the hyperfine field of that order, which would split it.", "The remaining notes are on the crystal's structure and ground state.", "The gap in r²SCAN is typically 20 to 30% too narrow, by our tests.", "r²SCAN can choose the wrong magnetic order, or give one to a crystal that really has none."], "values": {"sites": {"Gd": {"Vzz_1e21_V_per_m2": 6.98, "asymmetry": 0.0, "isotope": "155Gd", "quadrupole_coupling_size_MHz": 214, "highest_NQR_line_MHz": 107}, "O": {"Vzz_1e21_V_per_m2": 0.151, "asymmetry": 0.0, "Vzz_axis": "along c", "isotope": "17O", "quadrupole_coupling_size_MHz": 0.094, "highest_NQR_line_MHz": 0.028}, "F": {"Vzz_1e21_V_per_m2": -0.25, "asymmetry": 0.0}}}, "structure": {"origin_choice": 2, "cell": {"a": 3.894, "c": 5.553}, "sites": [["Gd", "2c", 0.25, 0.25, 0.2129], ["O", "2a", 0.75, 0.25, 0], ["F", "2b", 0.75, 0.25, 0.5]], "relaxed_in": "r²SCAN", "starting_structure": "a calculated one from the Alexandria database"}, "ground_state": {"method": "r²SCAN", "program": "dft", "energy_above_hull_meV_per_atom": 9, "magnetic_order": "antiferromagnetic"}, "notes_on_the_results": {"notes": ["By Löwdin's projections, O's p orbital along the axis of Vzz holds 1.67 electrons, and the two across it 1.65 each on average. These counts move charge from anions to cations, so they compare only between sites with like neighbours, and to about 0.03 electron. In our tests an imbalance of under 0.2 electron followed the gradient poorly.", "The remaining notes are on the crystal's structure and ground state.", "The crystal lies 9 meV per atom above another structure of this formula, one from the Materials Project in space group R-3m."]}, "run_times": {"this_property": ["r²SCAN single point with electric field gradients (6 atoms, 490 k-points, spin-polarised): 51 s on 4 vCPUs (Intel Xeon).", "r²SCAN single point (6 atoms, 490 k-points, spin-polarised): 67 s on 4 vCPUs (Intel Xeon).", "Together these used 7.9 vCPU-minutes."]}}